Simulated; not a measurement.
{"formula": "LaCe2Pd4Si4", "space_group": "Immm", "property": "plasma frequency and Fermi velocity", "method": {"name": "r²SCAN", "program": "The DFT code and BoltzTraP2 26.3.1", "known_error": "In our tests on 28 metals, its plasma frequencies missed the measured ones by 13% in the median and were mostly too high, most of all in the magnets Fe and FeSn, at 1.7 and 2.6 times the measured."}, "notes": ["BoltzTraP2 interpolated the bands from 1584 irreducible k-points. The sums over the Fermi surface are at 300 K, without spin–orbit coupling. The plasma frequency is Drude's, unscreened. All electrons are taken to have one mean free path λ, which isn't calculated. Correlations that make electrons heavier are left out.", "These are the figures of the magnetic order that is given, and can change much with that order.", "Where Ce's 4f states lie at the Fermi level, their correlation can make the real velocity and plasma frequency far lower.", "The remaining notes are on the crystal's structure and ground state.", "r²SCAN leaves the 4f electron of trivalent Ce at the Fermi level, which can make an insulator a metal. A partly filled 4f shell has several states in r²SCAN, and a calculation can end in one that is up to 0.1 eV per atom above the lowest.", "r²SCAN can give a metal moments that are too large, or that the real one lacks, and can choose the wrong order."], "values": {"plasma_frequency_eV": 3.0, "rms_fermi_velocity_1e5_m_per_s": 3.12, "resistivity_times_mean_free_path_1e-16_ohm_m2": 19.0, "lowest_plasma_frequency_eV": 1.96, "highest_plasma_frequency_eV": 3.54, "resistivity_times_mean_free_path_along_best_axis_1e-16_ohm_m2": 13.0, "resistivity_times_mean_free_path_along_worst_axis_1e-16_ohm_m2": 44.4}, "structure": {"cell": {"a": 4.232, "b": 4.275, "c": 24.431}, "sites": [["La", "2a", 0, 0, 0], ["Ce", "4j", 0.5, 0, 0.353], ["Pd", "4i", 0, 0, 0.2485], ["Pd", "4j", 0.5, 0, 0.0994], ["Si", "4i", 0, 0, 0.4503], ["Si", "4j", 0.5, 0, 0.1984]], "relaxed_in": "r²SCAN", "starting_structure": "a calculated one from the Open Quantum Materials Database"}, "ground_state": {"method": "r²SCAN", "program": "dft", "energy_above_hull_meV_per_atom": 0, "magnetic_order": "antiferromagnetic"}, "notes_on_the_results": {"notes": ["The plasma frequency is 3.54 eV along a, 3.26 along b and 1.96 along c, with a root mean square of 3.00. On their own k-mesh, these sums have 0.71 states per eV and atom at the Fermi level.", "The resistivity times λ is 13.0 × 10⁻¹⁶ Ω m² along a, 17.1 along b and 44.4 along c, with a harmonic mean of 19.0."]}, "run_times": {"this_property": ["r²SCAN single point with band energies, 14 runs (22 atoms, 200 k-points, spin-polarised): from 52 s (bands at 318 k-points) to 5.4 min (bands at 317 k-points) on 16 vCPUs, summing to 36 min.", "BoltzTraP2, band interpolation and Boltzmann transport, 5 runs (22 atoms, 32 bands): from 4 s (50 irreducible k-points) to 18 s (1,584 irreducible k-points) on 4 vCPUs (AMD EPYC), summing to 37 s.", "Together these used 9.6 vCPU-hours."]}}